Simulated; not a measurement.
{"step": "CH2C(CH2)NC* → CH2CCH2* + CN*", "face": "δ-Ni₂Si(100)", "about": "Part of a network of reactions for the thermal atomic layer deposition of Ni2Si on itself. The slab was cut from the crystal at rev-vdW-DF2's lattice (a = 5.016, b = 3.715, c = 7.040 Å), and is 6.9 Å thick, with its lowest 44% of atoms held and Ni outermost. In rev-vdW-DF2 it had the lowest surface energy, by only 1 to 3%, of 57 endings of 9 low-index faces that aren't polar, each in its smallest cell, at chemical potentials midway between those of the film's equilibria with its two neighbouring solids. In rev-vdW-DF2's tests of this slab with Cl, CO and an adatom, a finer k-mesh than the energies' moved an energy of adsorption by up to 0.007 eV (0.5%), a wider cell (where the site was the same) by 0.009 eV (0.7%), and more held layers by 0.07 eV (5.0%), where the percentages are of those energies' mean size. The film is taken to be this form of the crystal, though it may grow in another, or be amorphous.", "method": "Plane-wave PAW DFT in our DFT code. rev-vdW-DF2 made the structures and vibrations, from starts that learned potentials proposed, and r²SCAN+rVV10, optB88-vdW and RPBE are single points on those structures. optB88-vdW is close kin to rev-vdW-DF2, so their agreement shows little, and RPBE has no dispersion, so it binds large fragments too weakly. A star marks what is adsorbed. Each fragment is alone in its cell on a clean face, where a film that grows is crowded and rough. Energies are electronic, with no zero-point energy unless they say so. The slab is Ni48Si24, with its lowest 32 atoms held, in a cell of 1.05 nm² by 22.5 Å, with a dipole correction. Its k-mesh is 2×2 shifted for structures and 3×3 for energies, which are extrapolated from a Gaussian smearing of 0.2 eV. Each energy had a search for lower electronic states. rev-vdW-DF2's also tested for a magnet, and the other methods have spin only where it found one. Wavenumbers are with the slab held still, so by the reduced mass the stretch of a bond to one of its atoms is too low, by up to about half where that atom is much the lighter. Reactants and products are each at their lowest found, and apart, from runs that aren't among those timed here. Atoms count as bonded within 1.22 times the sum of their covalent radii plus 0.1 Å, and hollows of different stacking aren't told apart.", "search": "The learned potential PET-MAD began 18 scans and 40 guesses with the bonds half made, and refined the lowest, which it also tried at 24 other places. Another learned potential climbed from 32 copies of the lowest tops. DFT tried 4 of the lowest paths, and a lower one may exist. Moves between sites and conformers are taken to be faster than the step. One calculator jumped between all these structures, which is the likely cause of any warning on its trajectory's energy.", "known_errors": ["Against 15 barriers of small molecules on Ru, Rh, Ir and NiAl, derived from measurements (three are those of functionals that match molecular beams, one of them RPBE), the mean absolute error was 0.41 eV (46% of the mean size) in rev-vdW-DF2, 0.50 (55%) in r²SCAN+rVV10, 0.35 (39%) in optB88-vdW and 0.16 (18%) in RPBE. On average rev-vdW-DF2 put the 7 from the gas 0.56 eV (77%) too low, the 5 splittings on the surface 0.29 eV (31%) too low and the 3 recombinations 0.28 eV (22%) too high. In rev-vdW-DF2, 29 differences between them of over 0.2 eV (0.87 on average) were 58% off, and 86% had the right sign. So rev-vdW-DF2 missed our pass mark (0.2 eV and 25%, with differences under 50% off and 85% right in sign). RPBE met it. Trends between faces are barely tested. No measured case had a halogen, a precursor or a large ligand, or was on Mo or a silicide.", "A random 162 steps were searched again on PET-MAD alone, about three times as hard and from another seed. In rev-vdW-DF2 its top was over 0.1 eV lower (about 14% of a typical barrier) in 24, and that much higher in 11. Only 10 of the lower ones were converged saddles that lead to the products, and those were at most 0.5 eV lower.", "As a test of the program alone, VASP made r²SCAN+rVV10 single points on the same structures for 1099 steps of smaller fragments without spin. Its barriers differed from our DFT code's by a mean 0.004 eV (0.6% of their mean size), and by at most 0.03."], "outcome": "The top is a saddle that was converged on DFT's forces, with a negative curvature along its mode. DFT relaxations from its two sides gave the structures before and after it. Those could stop at 0.05 eV/Å, so either may be a shelf and no true minimum.", "top_above_the_reactants_eV": {"rev-vdW-DF2": 1.39, "r²SCAN+rVV10": 1.46, "optB88-vdW": 1.32, "RPBE": 1.3, "range": "0.16 eV, 12% of their mean size (0.14 eV without RPBE)"}, "reaction_energy_eV": {"rev-vdW-DF2": 0.07, "r²SCAN+rVV10": -0.02, "optB88-vdW": 0.11, "RPBE": 0.05, "range": "0.13 eV, of values near zero (0.13 eV without RPBE)", "signs": "too near zero to tell"}, "rates": {"about": "By transition-state theory, at kT/h over the highest in free energy of the top and the two sides, with no tunnelling, diffusion or count of equivalent paths. Where two fragments meet, a constant is per site, and is to be multiplied by both coverages. The adsorbate's atoms vibrate harmonically on a rigid slab, with imaginary modes and those under 50 cm⁻¹ raised to that, which understates the entropy of what is loosely bound.", "°C": [200, 300, 400], "forward": {"rev-vdW-DF2_zero_point_change_to_the_top_eV": -0.11, "rev-vdW-DF2_prefactor_over_the_top_at_300_°C_per_s": "3.1e+13", "log10_rate_constant_per_s": {"rev-vdW-DF2": [-0.2, 2.3, 4.0], "r²SCAN+rVV10": [-1.0, 1.6, 3.5], "optB88-vdW": [0.5, 2.9, 4.5], "RPBE": [0.7, 3.1, 4.7], "range": [1.7, 1.5, 1.2], "range_without_RPBE": [1.5, 1.3, 1.0]}}, "backward": {"rev-vdW-DF2_zero_point_change_to_the_top_eV": -0.03, "rev-vdW-DF2_prefactor_over_the_top_at_300_°C_per_s": "1.1e+13", "log10_rate_constant_per_s": {"rev-vdW-DF2": [-0.6, 1.8, 3.5], "r²SCAN+rVV10": [-2.4, 0.3, 2.2], "optB88-vdW": [0.4, 2.7, 4.2], "RPBE": [0.0, 2.3, 3.9], "range": [2.8, 2.4, 2.0], "range_without_RPBE": [2.8, 2.4, 2.0]}}}, "in_rev-vdW-DF2": {"apart": {"CH2C(CH2)NC*": "C to 1 Ni (×4)", "CH2CCH2*": "C to 1 Ni (×2); C to 2 Ni", "CN*": "C to 1 Ni; N to 1 Ni"}, "along_the_path": {"before": {"eV_against_the_top_on_the_structures_mesh": -1.37, "parting_N2–C3_Å": 1.41, "bonded": "C to 1 Ni (×4)"}, "top": {"eV_against_the_top_on_the_structures_mesh": 0.0, "parting_N2–C3_Å": 2.2, "bonded": "C to 1 Ni (×4)"}, "after": {"eV_against_the_top_on_the_structures_mesh": -0.49, "parting_N2–C3_Å": 3.56, "bonded": "C to 1 Ni (×3); C to 2 Ni"}}, "at_the_top": {"bonds_to_the_slab_Å": {"C1–Ni(s)": [1.83], "C3–Ni(s)": [1.96], "C4–Ni(s)": [2.03], "C7–Ni(s)": [2.06]}, "own_bonds_Å": {"C1–N2": 1.18, "C3–C4": 1.39, "C4–H5": 1.1, "C4–H6": 1.09, "C3–C7": 1.4, "C7–H8": 1.1, "C7–H9": 1.09}, "bader_charge_e": -0.56, "bader_charges_e": {"C1": 0.67, "N2": -1.21, "C3": -0.15, "C4": -0.08, "H5": 0.05, "H6": 0.1, "C7": -0.09, "H8": 0.06, "H9": 0.08}, "work_function_eV": {"clean": 4.95, "with_it": 5.25}, "d_band_centre_of_the_bonded_atoms_when_clean_eV": -1.43, "largest_move_of_a_slab_atom_Å": 0.43, "wavenumbers_cm-1": "349i 78 85 108 251 280 318 332 341 357 405 450 562 620 822 857 914 947 1009 1339 1386 1517 1995 2960 2983 3061 3103", "structure_Å": "C1 0.00 0.00 1.67; N2 -0.48 0.62 2.56; C3 -1.21 2.52 1.73; C4 -2.56 2.44 2.04; H5 -3.19 3.34 1.99; H6 -2.89 1.65 2.71; C7 -0.08 3.36 1.75; H8 -0.10 4.18 2.47; H9 0.90 2.90 1.62; Ni(s) 0.54 -0.63 0.04; Ni(s) -2.14 1.90 0.13; Ni(s) -0.39 3.70 -0.26"}}, "run_times": ["a search for a fragment's poses with the learned potential PET-MAD (81 atoms): 536 s on 16 vCPUs (AMD EPYC).", "a search for a step's saddles with the learned potential PET-MAD (81 atoms): 699 s on 16 vCPUs (AMD EPYC).", "rev-vdW-DF2 search for a saddle and its ends in our DFT code, with the learned potential PET-MAD choosing the steps, 2 runs (81 atoms): 318 to 708 s each on 16 vCPUs (AMD EPYC).", "rev-vdW-DF2 relaxation of a slab in our DFT code (72 atoms): 23 s on 16 vCPUs (AMD EPYC).", "rev-vdW-DF2 single point on a slab in our DFT code, with a search for lower electronic states, 3 runs (72 to 81 atoms): 21 to 260 s each on 16 vCPUs (AMD EPYC).", "r²SCAN+rVV10 single point on a slab in our DFT code, with a search for lower electronic states, 2 runs (72 to 81 atoms): 89 to 161 s each on 16 vCPUs (AMD EPYC).", "optB88-vdW single point on a slab in our DFT code, with a search for lower electronic states, 2 runs (72 to 81 atoms): 32 to 180 s each on 16 vCPUs (AMD EPYC, Intel Xeon).", "RPBE single point on a slab in our DFT code, with a search for lower electronic states, 2 runs (72 to 81 atoms): 26 to 132 s each on 16 vCPUs (AMD EPYC, Intel Xeon).", "searches for saddles and their ends with a learned potential, and not DFT (81 atoms): 8 s on one shared H100.", "rev-vdW-DF2 force constants of an adsorbate by finite differences in our DFT code, 2 runs (81 atoms): 300 to 550 s each on 16 vCPUs (AMD EPYC, Intel Xeon)."]}